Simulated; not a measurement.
{"material": "amorphous SiO₂/largely crystalline HfO₂ with an oxide layer of 75% Po and 25% In", "family": "dipole layers between amorphous silica and largely crystalline hafnia", "design": {"dopant": "Po", "codopant": "In", "share": 25}, "added_cations_1e14_per_cm2": {"In": 1.81, "Po": 5.44}, "method": "Learned potentials made this structure. NEP89 quenched the two films, and PET-MAD relaxed them, and then, with every mass set to 25 u, melted the middle of the stack at 5000 K, held it at 3200 K for 4.5 ps, cooled it to 1400 K in 9 ps and then to 100 K, and relaxed it. r²SCAN at 500 eV (PAW, Γ point, dipole correction) then relaxed it for up to 12 steps, towards 0.12 eV/Å. Atoms tagged 0 stayed where the potentials put them, and those tagged 2 moved as one body. The undoped stacks' and crystalline oxides' values were calculated beforehand in the DFT code, with the same PAW files. A threshold shift is the vacuum step of a blank, which is the same stack with a layer of HfO₂, less this stack's.", "check_against_measurements": "This method missed its check: for six elements, differences between mean shifts were 0.32 V off, where 0.25 was allowed and predicting no change gives 0.44. That supports a large change's direction, and not its size. The other quantities are unchecked. No measured shift was compared for In. No measured shift was compared for Po.", "limits": "There is no silicon channel, gate metal or fixed charge, and the layer was put at the interface by hand. The potentials have no explicit long-range electrostatics. PET-MAD's energies favour large dipoles more than r²SCAN's do, so it probably exaggerates differences between layers. The slab's free faces can set its gap. The melt's height is fixed by an assumed volume for each oxide, which the added thickness mostly repeats.", "note": "This is one small glass. Its step scatters from glass to glass by 0.6 to 1.2 V, depending on the layer, so only the mean of many is a prediction. A state's shares are as the DFT code divides it among the atoms, and another division would give other shares.", "zero_of_the_shifts": "The blank only adds HfO₂ to HfO₂, which should shift nothing, yet its vacuum step lies 0.26 ± 0.05 V from that of the stack with no layer, for an unknown cause. So the zero of these shifts is unsure by about that much, and those from the blank were mostly more negative than the measured ones.", "threshold_shift_of_all_cells_V": {"mean": -0.716, "standard_error": 0.068, "cells": 125, "mean_from_the_stack_with_no_layer": -0.455}, "r2SCAN": {"vacuum_step_hafnia_less_silica_eV": -2.157, "slab_gap_eV": 3.141, "highest_filled_state_shares": {"Si": 0.02, "O": 0.9, "Hf": 0.01, "In": 0.0, "Po": 0.08}, "lowest_empty_state_shares": {"Si": 0.01, "O": 0.48, "Hf": 0.08, "In": 0.15, "Po": 0.28}, "threshold_shift_V": 0.613, "largest_force_left_eV_per_angstrom": 0.647, "dopants": {"In": {"effective_coordination_number": 5.48, "oxygen_bond_angstrom": 2.198, "share_of_its_oxygens_on_Si": 0.0, "share_of_its_oxygens_on_Hf": 0.91}, "Po": {"effective_coordination_number": 4.35, "oxygen_bond_angstrom": 2.132, "share_of_its_oxygens_on_Si": 0.36, "share_of_its_oxygens_on_Hf": 0.59}}, "Si_O_Si_bridges": 41, "oxygens_on_one_Si": 15, "O_O_bonds": 0}, "structure_from_the_learned_potentials": {"cell_angstrom": [10.5, 10.5, 29.0], "elements": "Si O Si Si Si O O O O Si O O Si O O O O O Si O O Si O O Si Si O Si O Si O O O O Si O O Si O Si O O O Si Si O Si Si Si O Si O O O Si O O O O O O O O Si O O O O O Si O O Hf O Hf O O O O O O Hf O O O Hf Hf O Hf O O Hf Hf Hf O O Hf O Hf O O Hf Hf Hf O Hf O O O Hf O O Hf Hf Hf O O O O O O Hf O O Hf O O O O O O O O O O Hf O O Hf Hf O O O O In O O O O Po O O Po O O Po Po O In Po O O O O O Po O", "tags": "00001001110001000001110011011001110110111000011011000011100110111100100022121212221221212222211121112112212222112212212112211122222111111211111111111111111111111111111", "positions_angstrom": [[8.664, 9.329, 6.068], [10.185, 8.838, 6.007], [7.684, 6.596, 5.921], [7.259, 2.282, 8.347], [2.068, 1.835, 18.775], [2.057, 10.131, 5.989], [5.978, 1.662, 7.553], [2.784, 6.458, 11.664], [4.838, 5.175, 10.346], [2.808, 2.392, 8.891], [9.453, 3.037, 5.074], [3.985, 9.291, 7.464], [4.941, 5.082, 6.094], [10.199, 10.372, 9.63], [10.035, 4.465, 7.323], [1.264, 8.725, 8.052], [8.048, 9.364, 7.588], [1.68, 3.224, 8.12], [7.469, 8.053, 8.387], [5.361, 7.394, 11.456], [3.599, 7.378, 9.427], [2.392, 9.037, 14.427], [6.226, 5.941, 5.578], [8.746, 0.332, 5.457], [5.228, 4.339, 9.008], [4.132, 6.571, 10.751], [8.416, 2.32, 7.231], [9.25, 1.095, 10.231], [4.214, 3.117, 8.975], [5.539, 1.998, 6.007], [4.389, 0.881, 5.737], [9.516, 3.48, 17.764], [0.811, 8.069, 10.66], [7.798, 1.25, 9.49], [3.386, 0.126, 6.778], [2.413, 2.106, 10.433], [0.414, 4.918, 9.749], [2.026, 5.938, 5.941], [1.404, 0.972, 12.48], [6.213, 8.71, 10.901], [6.727, 3.71, 8.922], [6.88, 1.986, 5.084], [7.811, 8.13, 5.319], [4.512, 8.522, 8.765], [0.859, 4.606, 8.237], [9.95, 2.541, 10.029], [2.572, 0.742, 11.317], [1.22, 8.806, 6.431], [9.809, 4.074, 10.658], [10.08, 2.267, 14.375], [9.922, 4.499, 5.694], [8.8, 5.603, 5.299], [1.813, 5.718, 7.542], [5.887, 7.891, 8.246], [1.592, 7.554, 12.0], [0.823, 9.264, 14.888], [6.591, 9.506, 12.252], [4.932, 5.23, 7.697], [3.539, 5.602, 5.476], [2.255, 10.064, 10.244], [10.413, 3.967, 12.186], [0.9, 5.006, 5.178], [5.118, 9.486, 9.963], [0.96, 9.306, 9.588], [7.563, 8.29, 10.015], [2.98, 1.637, 17.289], [4.967, 3.49, 5.783], [1.839, 7.519, 5.688], [4.003, 0.674, 12.049], [8.409, 1.913, 5.66], [7.998, 6.759, 7.535], [3.024, 1.074, 8.022], [6.274, 5.187, 22.4], [7.386, 3.437, 22.11], [4.81, 0.041, 19.801], [10.107, 10.435, 21.912], [5.263, 8.66, 16.584], [7.716, 1.688, 23.924], [9.014, 0.836, 11.815], [4.908, 1.685, 23.876], [10.106, 3.43, 21.908], [3.61, 10.434, 23.499], [6.035, 1.642, 20.315], [2.138, 10.434, 22.107], [7.388, 10.439, 22.11], [4.996, 1.127, 13.703], [1.022, 1.684, 22.389], [7.893, 8.293, 16.049], [1.024, 8.684, 22.392], [2.466, 8.686, 23.922], [2.465, 1.687, 23.915], [8.862, 3.435, 23.497], [1.024, 5.183, 22.39], [10.13, 3.48, 19.714], [6.752, 2.14, 13.352], [0.696, 0.942, 18.016], [6.275, 8.689, 22.398], [5.884, 6.598, 17.982], [4.226, 6.87, 16.507], [5.727, 8.658, 20.074], [4.858, 10.437, 21.916], [4.86, 6.73, 19.751], [7.101, 8.627, 17.822], [8.861, 10.437, 23.499], [7.718, 5.186, 23.926], [4.29, 10.448, 16.739], [10.16, 1.686, 23.868], [4.908, 5.186, 23.875], [2.136, 6.934, 22.108], [6.272, 1.688, 22.399], [8.494, 9.958, 18.616], [1.572, 3.038, 15.566], [3.61, 6.934, 23.5], [3.608, 3.434, 23.499], [10.356, 2.217, 16.558], [10.105, 6.934, 21.908], [4.908, 8.684, 23.872], [8.252, 7.254, 18.723], [2.465, 5.184, 23.921], [3.775, 2.78, 13.922], [3.677, 4.938, 19.683], [8.864, 6.935, 23.5], [7.718, 8.691, 23.926], [1.045, 1.623, 20.24], [5.018, 3.412, 19.836], [6.108, 5.177, 20.303], [4.857, 6.935, 21.915], [10.16, 5.183, 23.865], [4.857, 3.435, 21.916], [2.137, 3.436, 22.104], [10.16, 8.68, 23.868], [3.412, 10.281, 14.795], [0.332, 8.722, 20.184], [7.943, 4.813, 16.144], [6.313, 3.36, 18.261], [9.942, 6.861, 19.723], [8.854, 5.009, 19.799], [7.386, 6.938, 22.115], [10.082, 0.06, 19.66], [2.063, 5.497, 18.496], [0.851, 5.244, 20.284], [8.93, 1.804, 19.785], [8.759, 8.917, 13.673], [3.363, 7.145, 18.463], [7.544, 1.593, 18.155], [2.378, 8.746, 12.822], [5.053, 1.584, 15.805], [5.389, 5.884, 15.159], [1.519, 3.398, 18.518], [3.625, 3.208, 15.961], [2.924, 5.292, 16.706], [8.056, 6.48, 13.816], [1.251, 2.893, 13.266], [8.381, 4.707, 10.83], [8.606, 1.349, 16.34], [7.014, 4.86, 14.415], [8.385, 0.949, 13.754], [5.971, 0.138, 18.07], [7.522, 5.156, 18.18], [6.733, 8.409, 14.162], [0.504, 6.93, 13.052], [6.414, 10.363, 14.675], [2.976, 7.793, 15.284], [3.527, 1.897, 19.668], [0.49, 6.608, 18.097], [9.967, 7.642, 14.715], [3.45, 9.998, 18.517]]}, "structure_after_r2SCAN": {"cell_angstrom": [10.5, 10.5, 29.0], "elements": "Si O Si Si Si O O O O Si O O Si O O O O O Si O O Si O O Si Si O Si O Si O O O O Si O O Si O Si O O O Si Si O Si Si Si O Si O O O Si O O O O O O O O Si O O O O O Si O O Hf O Hf O O O O O O Hf O O O Hf Hf O Hf O O Hf Hf Hf O O Hf O Hf O O Hf Hf Hf O Hf O O O Hf O O Hf Hf Hf O O O O O O Hf O O Hf O O O O O O O O O O Hf O O Hf Hf O O O O In O O O O Po O O Po O O Po Po O In Po O O O O O Po O", "tags": "00001001110001000001110011011001110110111000011011000011100110111100100022121212221221212222211121112112212222112212212112211122222111111211111111111111111111111111111", "positions_angstrom": [[8.664, 9.329, 6.068], [10.185, 8.838, 6.007], [7.684, 6.596, 5.921], [7.259, 2.282, 8.347], [2.6, 1.31, 18.359], [2.057, 10.131, 5.989], [5.978, 1.662, 7.553], [2.875, 6.268, 11.532], [5.026, 5.192, 10.328], [2.821, 2.395, 8.88], [9.453, 3.037, 5.074], [3.985, 9.291, 7.464], [4.941, 5.082, 6.094], [10.276, 10.379, 9.538], [10.035, 4.465, 7.323], [1.264, 8.725, 8.052], [8.048, 9.364, 7.588], [1.68, 3.224, 8.12], [7.469, 8.053, 8.387], [5.405, 7.436, 11.448], [3.646, 7.349, 9.42], [2.767, 8.792, 14.172], [6.226, 5.941, 5.578], [8.746, 0.332, 5.457], [5.271, 4.334, 8.986], [4.244, 6.542, 10.714], [8.416, 2.32, 7.231], [9.308, 1.046, 10.21], [4.214, 3.148, 9.006], [5.539, 1.998, 6.007], [4.389, 0.881, 5.737], [9.979, 3.141, 17.329], [0.865, 8.011, 10.583], [7.845, 1.266, 9.494], [3.386, 0.126, 6.778], [2.45, 2.023, 10.413], [0.284, 4.901, 9.733], [2.026, 5.938, 5.941], [1.654, 0.729, 12.411], [6.216, 8.778, 10.879], [6.774, 3.714, 8.937], [6.88, 1.986, 5.084], [7.811, 8.13, 5.319], [4.512, 8.522, 8.765], [0.859, 4.606, 8.237], [10.0, 2.508, 10.159], [2.755, 0.599, 11.189], [1.22, 8.806, 6.431], [9.985, 3.989, 10.881], [10.484, 2.06, 14.151], [9.922, 4.499, 5.694], [8.8, 5.603, 5.299], [1.813, 5.718, 7.542], [5.887, 7.891, 8.246], [1.729, 7.412, 11.824], [1.258, 9.044, 14.777], [6.563, 9.616, 12.209], [4.932, 5.23, 7.697], [3.539, 5.602, 5.476], [2.367, 9.964, 10.111], [11.03, 3.98, 12.152], [0.9, 5.006, 5.178], [5.127, 9.51, 9.918], [0.993, 9.283, 9.554], [7.568, 8.316, 10.016], [3.502, 1.146, 16.892], [4.967, 3.49, 5.783], [1.839, 7.519, 5.688], [4.226, 0.618, 11.799], [8.409, 1.913, 5.66], [7.998, 6.759, 7.535], [3.024, 1.074, 8.022], [6.829, 4.669, 21.959], [7.941, 2.919, 21.669], [5.305, -0.446, 19.377], [10.662, 9.917, 21.471], [5.752, 8.19, 16.215], [8.272, 1.17, 23.483], [9.159, 0.569, 11.741], [5.463, 1.167, 23.435], [10.661, 2.912, 21.467], [4.165, 9.916, 23.058], [6.61, 1.129, 19.865], [2.693, 9.916, 21.666], [7.943, 9.921, 21.669], [5.464, 0.774, 13.362], [1.578, 1.166, 21.948], [8.275, 7.916, 15.791], [1.579, 8.166, 21.95], [3.021, 8.168, 23.48], [3.02, 1.169, 23.474], [9.417, 2.917, 23.056], [1.579, 4.665, 21.949], [10.64, 3.031, 19.308], [7.162, 1.9, 13.202], [1.233, 0.41, 17.614], [6.83, 8.171, 21.957], [6.385, 6.052, 17.53], [4.687, 6.444, 15.999], [6.284, 8.124, 19.563], [5.413, 9.919, 21.475], [5.379, 6.165, 19.284], [7.518, 8.113, 17.62], [9.416, 9.919, 23.058], [8.274, 4.668, 23.485], [4.896, 10.071, 16.3], [10.715, 1.168, 23.427], [5.464, 4.668, 23.433], [2.692, 6.416, 21.667], [6.827, 1.17, 21.958], [8.982, 9.384, 18.377], [2.1, 2.606, 15.261], [4.166, 6.416, 23.059], [4.163, 2.916, 23.058], [10.904, 1.821, 16.228], [10.66, 6.416, 21.467], [5.463, 8.166, 23.43], [8.784, 6.686, 18.212], [3.02, 4.666, 23.479], [4.271, 2.524, 13.677], [4.226, 4.353, 19.089], [9.419, 6.417, 23.058], [8.273, 8.173, 23.484], [1.624, 1.097, 19.826], [5.606, 2.92, 19.386], [6.615, 4.652, 19.898], [5.412, 6.417, 21.474], [10.715, 4.665, 23.424], [5.412, 2.917, 21.475], [2.692, 2.918, 21.662], [10.715, 8.162, 23.426], [3.887, 9.973, 14.446], [0.904, 8.194, 19.754], [8.369, 4.187, 15.352], [6.913, 2.892, 17.824], [10.447, 6.352, 19.284], [9.358, 4.526, 19.374], [7.941, 6.42, 21.674], [10.653, -0.473, 19.236], [2.568, 5.043, 18.012], [1.399, 4.758, 19.83], [9.53, 1.315, 19.355], [9.103, 8.827, 13.544], [3.834, 6.645, 18.089], [8.066, 1.087, 17.847], [2.598, 8.592, 12.562], [5.562, 1.298, 15.477], [5.892, 5.676, 14.619], [1.976, 2.86, 18.048], [4.161, 2.827, 15.693], [3.328, 4.925, 16.173], [8.522, 6.364, 13.561], [1.739, 2.668, 13.09], [8.57, 4.389, 11.533], [9.203, 0.813, 16.107], [7.554, 4.578, 13.563], [8.77, 0.69, 13.707], [6.508, -0.328, 17.691], [8.182, 4.61, 17.454], [7.11, 8.096, 14.066], [0.719, 6.761, 12.902], [6.78, 10.043, 14.645], [3.412, 7.496, 14.901], [4.08, 1.393, 19.244], [0.954, 6.104, 17.636], [10.307, 7.472, 14.554], [4.014, 9.497, 18.06]]}, "run_times": ["melt and quench of 2 cells with the learned potential PET-MAD, 64 runs (167 atoms): 2,156 to 4,934 s each on 4 vCPUs (AMD EPYC, Intel Xeon).", "r²SCAN relaxation, 125 runs (167 atoms): 555 to 2,486 s each on 16 vCPUs (AMD EPYC, Intel Xeon).", "HSE06 single point, 4 runs (167 atoms): 668 to 1,699 s each on 16 vCPUs (AMD EPYC, Intel Xeon)."]}